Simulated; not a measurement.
{"formula": "RbSrTaSe4", "space_group": "P2_1/m", "property": "electric field gradients and quadrupole couplings", "method": {"name": "r²SCAN+rVV10", "program": "dft", "known_error": "In our tests on 74 crystals, 83 quadrupole couplings of various elements lay typically 10% from the measured ones, and within 25% four times in five, though small ones can be far off."}, "notes": ["The gradients are for atoms at rest. Vzz is the tensor's principal value of largest size. A coupling is the size of eQVzz/h, for the isotope's tabulated quadrupole moment Q (Stone, IAEA, INDC(NDS)-0833, 2021). A site's number counts its element's sites in the structure's order.", "Spin–orbit coupling is left out, which can move the gradients at and beside Ta. In our tests it moved some heavy elements' by next to nothing, and Bi's in Bi₂Se₃ by over half.", "The remaining notes are on the crystal's structure and ground state.", "The gap in r²SCAN+rVV10 is typically 20 to 30% too narrow, by our tests."], "caution": "Some of these results are doubtful; see the notes after them.", "values": {"sites": {"Rb": {"Vzz_1e21_V_per_m2": 1.19, "asymmetry": 0.79, "Vzz_axis": "at 52° to its shortest bond (to Se)", "isotope": "87Rb", "quadrupole_coupling_size_MHz": 3.85, "highest_NQR_line_MHz": 2.11}, "Sr": {"Vzz_1e21_V_per_m2": 3.78, "asymmetry": 0.44, "isotope": "87Sr", "quadrupole_coupling_size_MHz": 27.9, "highest_NQR_line_MHz": 4.58}, "Ta": {"Vzz_1e21_V_per_m2": -8.36, "asymmetry": 0.8, "isotope": "181Ta", "quadrupole_coupling_size_MHz": 641, "highest_NQR_line_MHz": 128}, "Se1": {"Vzz_1e21_V_per_m2": -2.65, "asymmetry": 0.76}, "Se2": {"Vzz_1e21_V_per_m2": 2.31, "asymmetry": 0.71}, "Se3": {"Vzz_1e21_V_per_m2": -1.71, "asymmetry": 0.88}}}, "structure": {"cell": {"a": 7.134, "b": 7.167, "c": 9.328, "beta": 108.17}, "sites": [["Rb", "2e", 0.2258, 0.25, 0.4324], ["Sr", "2e", 0.27, 0.25, 0.951], ["Ta", "2e", 0.7087, 0.25, 0.8125], ["Se", "2e", 0.9026, 0.25, 0.0721], ["Se", "2e", 0.9099, 0.25, 0.6501], ["Se", "4f", 0.4878, 0.5104, 0.7659]], "relaxed_in": "r²SCAN+rVV10", "starting_structure": "a calculated one from the Alexandria database"}, "ground_state": {"method": "r²SCAN+rVV10", "program": "dft", "energy_above_hull_meV_per_atom": 3, "magnetic_order": "none"}, "notes_on_the_results": {"notes": ["Where the asymmetry is near 1, Vzz's sign and axis say little."]}, "run_times": {"this_property": ["r²SCAN+rVV10 single point with electric field gradients (14 atoms, 90 k-points): 14 s on 16 vCPUs (Intel Xeon)."]}}